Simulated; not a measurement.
{"material": "amorphous SiO₂/largely crystalline HfO₂ with an oxide layer of 75% La and 25% Mg", "family": "dipole layers between amorphous silica and largely crystalline hafnia", "design": {"dopant": "La", "codopant": "Mg", "share": 25}, "added_cations_1e14_per_cm2": {"La": 5.44, "Mg": 1.81}, "method": "Learned potentials made this structure. NEP89 quenched the two films, and PET-MAD relaxed them, and then, with every mass set to 25 u, melted the middle of the stack at 5000 K, held it at 3200 K for 4.5 ps, cooled it to 1400 K in 9 ps and then to 100 K, and relaxed it. r²SCAN at 500 eV (PAW, Γ point, dipole correction) then relaxed it for up to 12 steps, towards 0.12 eV/Å. Atoms tagged 0 stayed where the potentials put them, and those tagged 2 moved as one body. The undoped stacks' and crystalline oxides' values were calculated beforehand in the DFT code, with the same PAW files. A threshold shift is the vacuum step of a blank, which is the same stack with a layer of HfO₂, less this stack's.", "check_against_measurements": "This method missed its check: for six elements, differences between mean shifts were 0.32 V off, where 0.25 was allowed and predicting no change gives 0.44. That supports a large change's direction, and not its size. The other quantities are unchecked.", "limits": "There is no silicon channel, gate metal or fixed charge, and the layer was put at the interface by hand. The potentials have no explicit long-range electrostatics. PET-MAD's energies favour large dipoles more than r²SCAN's do, so it probably exaggerates differences between layers. The slab's free faces can set its gap. The melt's height is fixed by an assumed volume for each oxide, which the added thickness mostly repeats.", "note": "This is one small glass. Its step scatters from glass to glass by 0.6 to 1.2 V, depending on the layer, so only the mean of many is a prediction. A state's shares are as the DFT code divides it among the atoms, and another division would give other shares.", "zero_of_the_shifts": "The blank only adds HfO₂ to HfO₂, which should shift nothing, yet its vacuum step lies 0.26 ± 0.05 V from that of the stack with no layer, for an unknown cause. So the zero of these shifts is unsure by about that much, and those from the blank were mostly more negative than the measured ones.", "threshold_shift_of_all_cells_V": {"mean": -0.544, "standard_error": 0.069, "cells": 126, "mean_from_the_stack_with_no_layer": -0.279}, "r2SCAN": {"vacuum_step_hafnia_less_silica_eV": -1.524, "slab_gap_eV": 4.327, "highest_filled_state_shares": {"Si": 0.02, "O": 0.95, "Hf": 0.0, "Mg": 0.0, "La": 0.03}, "lowest_empty_state_shares": {"Si": 0.01, "O": 0.43, "Hf": 0.48, "Mg": 0.0, "La": 0.08}, "threshold_shift_V": -0.408, "largest_force_left_eV_per_angstrom": 0.082, "dopants": {"La": {"effective_coordination_number": 5.52, "oxygen_bond_angstrom": 2.433, "share_of_its_oxygens_on_Si": 0.67, "share_of_its_oxygens_on_Hf": 0.38}, "Mg": {"effective_coordination_number": 4.37, "oxygen_bond_angstrom": 1.99, "share_of_its_oxygens_on_Si": 0.57, "share_of_its_oxygens_on_Hf": 0.43}}, "Si_O_Si_bridges": 40, "oxygens_on_one_Si": 16, "O_O_bonds": 0}, "structure_from_the_learned_potentials": {"cell_angstrom": [10.5, 10.5, 29.0], "elements": "Si O O O O Si Si O O O Si O Si O O Si Si O Si Si O O O O O O O Si O O Si O O O O O O O Si O Si Si O O Si O Si O O O O Si O O O O Si O O O Si O O Si O O Si O O Si Si Si O Hf Hf O O O O O O O O Hf O Hf O O O O O Hf O Hf O Hf O O O O O Hf Hf O O Hf Hf O O O O O Hf Hf O O O O Hf Hf O O O O Hf Hf O O O O Hf Hf O O Hf Hf O Hf Hf O O O Hf O O O Mg O La Mg O O La O La O O O La La La O O", "tags": "0000010110110111001010101011001011000011011001010110110111100001101001002212221211111122212121211221211122121112221111221221121112222221122122111111111111111111111", "positions_angstrom": [[2.89, 8.423, 5.844], [7.888, 6.806, 6.193], [8.286, 2.009, 7.171], [9.665, 8.575, 5.696], [4.387, 8.602, 5.269], [4.674, 3.784, 14.809], [6.776, 9.222, 8.726], [5.49, 2.718, 10.431], [3.95, 4.717, 9.463], [8.072, 8.752, 7.862], [8.283, 0.088, 12.252], [0.776, 5.173, 10.035], [1.938, 3.24, 6.911], [6.729, 0.184, 9.446], [0.037, 4.359, 13.015], [9.626, 5.062, 9.793], [1.843, 8.073, 8.385], [3.144, 2.26, 6.432], [7.167, 6.652, 10.864], [1.388, 6.0, 6.386], [4.614, 0.433, 10.862], [4.971, 0.527, 5.679], [9.494, 9.475, 12.246], [1.742, 9.541, 5.487], [8.722, 6.053, 10.78], [8.966, 5.626, 8.381], [6.759, 9.946, 12.092], [5.499, 4.116, 9.566], [0.643, 9.047, 7.844], [0.4, 2.81, 6.607], [9.866, 1.911, 10.186], [2.182, 4.626, 6.148], [1.738, 9.24, 12.143], [6.187, 5.353, 10.386], [7.006, 9.18, 5.434], [5.868, 2.868, 6.123], [1.496, 6.551, 7.918], [10.315, 5.756, 6.089], [0.395, 9.245, 13.084], [2.594, 6.71, 12.224], [8.16, 8.385, 6.268], [5.098, 9.948, 12.106], [4.542, 10.251, 13.583], [10.125, 0.452, 6.216], [8.85, 5.644, 6.757], [0.656, 1.856, 11.103], [0.329, 9.528, 6.306], [2.255, 8.086, 9.922], [4.987, 1.571, 8.183], [9.31, 3.459, 9.908], [8.456, 4.815, 14.837], [9.874, 1.693, 7.188], [8.652, 1.143, 11.033], [4.316, 8.538, 11.64], [2.157, 7.042, 5.409], [6.787, 7.961, 9.87], [2.734, 8.151, 11.478], [2.607, 3.872, 11.379], [6.676, 6.767, 12.408], [5.635, 9.435, 7.599], [4.702, 1.822, 6.59], [6.578, 3.609, 8.485], [3.113, 8.473, 7.461], [10.032, 4.361, 14.595], [8.317, 0.722, 13.748], [1.97, 3.516, 8.496], [2.254, 4.313, 9.875], [10.328, 1.296, 8.673], [8.047, 4.34, 6.293], [5.463, 1.218, 9.718], [7.188, 3.207, 7.015], [5.518, 9.542, 5.986], [3.524, 2.344, 21.903], [0.024, 0.873, 23.296], [1.82, 7.792, 18.292], [7.02, 2.343, 21.908], [5.269, 4.831, 23.673], [5.275, 7.272, 23.724], [5.494, 1.039, 19.279], [5.276, 10.08, 23.669], [7.039, 3.572, 18.118], [0.264, 7.808, 13.81], [5.26, 9.038, 20.034], [3.58, 10.468, 19.536], [3.624, 9.205, 18.01], [0.02, 5.221, 19.582], [0.021, 4.871, 21.716], [0.018, 7.594, 21.911], [0.029, 10.122, 21.712], [8.69, 1.026, 19.593], [1.776, 10.077, 23.667], [5.328, 7.746, 18.213], [3.521, 4.872, 21.718], [3.531, 5.26, 19.618], [0.022, 2.346, 21.91], [7.035, 5.093, 19.533], [8.8, 8.988, 20.066], [3.522, 7.592, 21.914], [8.77, 4.831, 23.672], [8.74, 6.261, 19.708], [7.026, 7.59, 21.905], [1.758, 2.554, 18.482], [8.748, 7.752, 18.233], [0.051, 3.813, 18.105], [1.776, 2.019, 23.72], [3.525, 0.873, 23.294], [5.057, 2.719, 18.142], [8.768, 7.275, 23.731], [0.567, 5.448, 15.18], [3.532, 6.679, 18.098], [8.785, 3.749, 20.05], [3.528, 10.117, 21.713], [7.022, 6.124, 23.3], [8.77, 3.461, 22.198], [5.204, 3.747, 19.976], [1.751, 6.294, 19.835], [1.769, 8.23, 16.293], [1.751, 3.76, 20.091], [7.021, 0.875, 23.299], [8.772, 8.711, 22.196], [7.025, 6.475, 17.813], [1.77, 4.827, 23.672], [8.776, 10.084, 23.664], [5.358, 6.275, 19.754], [8.9, 2.561, 18.287], [1.771, 8.708, 22.196], [0.07, 6.649, 17.957], [10.38, 9.199, 18.046], [5.056, 5.395, 14.825], [5.27, 2.024, 23.726], [5.271, 3.463, 22.198], [5.275, 8.709, 22.197], [1.766, 7.269, 23.726], [7.022, 10.12, 21.715], [0.017, 6.123, 23.302], [7.046, 10.271, 19.668], [1.793, 1.068, 19.878], [1.773, 3.461, 22.196], [3.519, 6.122, 23.303], [1.792, 9.056, 19.955], [8.77, 2.023, 23.725], [7.023, 4.868, 21.717], [0.038, 10.418, 19.6], [7.067, 9.072, 18.112], [3.398, 1.387, 17.934], [10.126, 2.781, 15.007], [1.0, 6.075, 13.218], [5.31, 8.04, 16.148], [9.718, 10.466, 15.959], [0.165, 7.201, 15.776], [8.137, 1.467, 16.759], [5.216, 2.921, 16.09], [4.506, 5.198, 12.35], [0.703, 10.468, 14.136], [3.6, 9.363, 15.547], [5.65, 3.333, 13.546], [0.161, 1.298, 17.92], [8.858, 8.008, 16.149], [7.498, 2.586, 14.776], [1.444, 2.41, 13.083], [6.995, 6.775, 15.01], [3.383, 3.905, 18.095], [3.173, 3.629, 14.246]]}, "structure_after_r2SCAN": {"cell_angstrom": [10.5, 10.5, 29.0], "elements": "Si O O O O Si Si O O O Si O Si O O Si Si O Si Si O O O O O O O Si O O Si O O O O O O O Si O Si Si O O Si O Si O O O O Si O O O O Si O O O Si O O Si O O Si O O Si Si Si O Hf Hf O O O O O O O O Hf O Hf O O O O O Hf O Hf O Hf O O O O O Hf Hf O O Hf Hf O O O O O Hf Hf O O O O Hf Hf O O O O Hf Hf O O O O Hf Hf O O Hf Hf O Hf Hf O O O Hf O O O Mg O La Mg O O La O La O O O La La La O O", "tags": "0000010110110111001010101011001011000011011001010110110111100001101001002212221211111122212121211221211122121112221111221221121112222221122122111111111111111111111", "positions_angstrom": [[2.89, 8.423, 5.844], [7.888, 6.806, 6.193], [8.286, 2.009, 7.171], [9.665, 8.575, 5.696], [4.387, 8.602, 5.269], [4.308, 4.202, 14.666], [6.776, 9.222, 8.726], [5.569, 2.675, 10.448], [3.988, 4.691, 9.476], [8.072, 8.752, 7.862], [8.176, 0.278, 12.122], [0.793, 5.227, 9.991], [1.938, 3.24, 6.911], [6.777, 0.199, 9.404], [-0.181, 4.597, 12.852], [9.652, 5.112, 9.78], [1.843, 8.073, 8.385], [3.144, 2.26, 6.432], [7.2, 6.686, 10.817], [1.388, 6.0, 6.386], [4.545, 0.375, 10.653], [4.971, 0.527, 5.679], [9.42, 9.726, 12.089], [1.742, 9.541, 5.487], [8.757, 6.128, 10.76], [8.966, 5.626, 8.381], [6.69, 10.05, 11.989], [5.538, 4.089, 9.606], [0.643, 9.047, 7.844], [0.4, 2.81, 6.607], [9.839, 1.976, 10.136], [2.182, 4.626, 6.148], [1.688, 9.513, 12.013], [6.235, 5.367, 10.367], [7.006, 9.18, 5.434], [5.868, 2.868, 6.123], [1.496, 6.551, 7.918], [10.315, 5.756, 6.089], [0.317, 9.54, 12.923], [2.404, 6.918, 12.209], [8.16, 8.385, 6.268], [5.037, 10.096, 12.007], [4.505, 10.69, 13.384], [10.125, 0.452, 6.216], [8.85, 5.644, 6.757], [0.597, 1.897, 11.085], [0.329, 9.528, 6.306], [2.284, 8.153, 9.905], [4.987, 1.571, 8.183], [9.326, 3.522, 9.85], [8.154, 4.991, 14.607], [9.874, 1.693, 7.188], [8.526, 1.331, 10.919], [4.235, 8.628, 11.773], [2.157, 7.042, 5.409], [6.749, 7.969, 9.84], [2.636, 8.334, 11.471], [2.578, 4.027, 11.389], [6.662, 6.892, 12.328], [5.635, 9.435, 7.599], [4.702, 1.822, 6.59], [6.578, 3.609, 8.485], [3.113, 8.473, 7.461], [9.756, 4.616, 14.412], [8.151, 0.973, 13.588], [1.97, 3.516, 8.496], [2.257, 4.347, 9.855], [10.328, 1.296, 8.673], [8.047, 4.34, 6.293], [5.505, 1.218, 9.665], [7.188, 3.207, 7.015], [5.518, 9.542, 5.986], [3.32, 3.096, 21.545], [-0.18, 1.625, 22.938], [1.599, 8.454, 17.999], [6.816, 3.095, 21.55], [5.065, 5.583, 23.315], [5.071, 8.024, 23.366], [5.286, 1.726, 18.988], [5.072, 10.832, 23.311], [6.826, 4.266, 17.798], [0.169, 8.101, 13.608], [5.054, 9.745, 19.678], [3.359, 11.16, 19.178], [3.411, 9.875, 17.648], [-0.196, 5.886, 19.228], [-0.183, 5.623, 21.358], [-0.186, 8.347, 21.553], [-0.175, 10.874, 21.354], [8.473, 1.737, 19.237], [1.573, 10.829, 23.309], [5.117, 8.424, 17.903], [3.317, 5.624, 21.359], [3.324, 5.95, 19.263], [-0.182, 3.098, 21.552], [6.833, 5.783, 19.198], [8.59, 9.708, 19.719], [3.318, 8.344, 21.555], [8.566, 5.583, 23.314], [8.53, 6.965, 19.397], [6.822, 8.342, 21.547], [1.555, 3.248, 18.112], [8.543, 8.419, 17.923], [-0.172, 4.482, 17.744], [1.572, 2.771, 23.361], [3.321, 1.625, 22.936], [4.872, 3.376, 17.868], [8.564, 8.027, 23.373], [0.173, 5.798, 15.006], [3.323, 7.361, 17.78], [8.59, 4.453, 19.688], [3.324, 10.869, 21.354], [6.818, 6.877, 22.942], [8.566, 4.213, 21.84], [5.012, 4.466, 19.66], [1.537, 6.99, 19.508], [1.528, 8.723, 16.003], [1.548, 4.474, 19.718], [6.817, 1.627, 22.941], [8.568, 9.463, 21.838], [6.826, 7.116, 17.494], [1.566, 5.579, 23.314], [8.572, 10.836, 23.306], [5.157, 6.978, 19.419], [8.666, 3.242, 17.899], [1.568, 9.46, 21.838], [-0.148, 7.288, 17.65], [10.183, 9.848, 17.733], [4.728, 5.798, 14.595], [5.066, 2.776, 23.368], [5.067, 4.215, 21.84], [5.071, 9.461, 21.839], [1.562, 8.022, 23.367], [6.819, 10.873, 21.357], [-0.187, 6.875, 22.943], [6.85, 10.966, 19.303], [1.574, 1.791, 19.532], [1.569, 4.213, 21.838], [3.315, 6.875, 22.945], [1.595, 9.784, 19.614], [8.566, 2.776, 23.367], [6.819, 5.62, 21.359], [-0.17, 11.135, 19.249], [6.868, 9.735, 17.762], [3.197, 2.068, 17.632], [9.94, 3.048, 14.852], [0.764, 6.315, 13.092], [5.114, 8.549, 15.839], [9.52, 11.093, 15.677], [-0.05, 7.62, 15.55], [7.826, 2.071, 16.47], [5.102, 3.388, 15.845], [4.443, 5.658, 12.167], [0.628, 10.784, 13.944], [3.338, 9.807, 15.206], [5.127, 3.701, 13.303], [-0.055, 1.965, 17.586], [8.646, 8.509, 15.843], [7.086, 2.896, 14.384], [1.31, 2.699, 13.034], [6.807, 7.152, 14.919], [3.217, 4.584, 17.753], [2.758, 3.873, 14.51]]}, "run_times": ["melt and quench of 2 cells with the learned potential PET-MAD, 64 runs (163 atoms): 2,056 to 5,463 s each on 4 vCPUs (AMD EPYC, Intel Xeon).", "r²SCAN relaxation, 126 runs (163 atoms): 130 to 1,142 s each on 16 vCPUs (AMD EPYC, Intel Xeon).", "HSE06 single point, 4 runs (163 atoms): 418 to 1,018 s each on 16 vCPUs (AMD EPYC, Intel Xeon)."]}